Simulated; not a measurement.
{"material": "amorphous Si₈₁P₁₉ oxide", "family": "silicate glasses and oxynitrides", "design": {"base": "Si", "second": "P", "second_percent": 19, "third": null, "third_percent": 0, "fourth": null, "fourth_percent": 0, "nitrogen": 0}, "nominal_atomic_percent": {"O": 67.69, "P": 6.14, "Si": 26.17}, "method": "The learned potential PET-MAD-S 1.6 cooled 6 melts of about 99 atoms (starting temperature 4400 to 4500 K) at 97 to 99 K/ps, with its pressure corrected to DFT's, to 45% of their starting temperature, and then to 300 K in a few ps. r²SCAN+rVV10 then relaxed each glass's atoms and volume at 0 K. Springs kept the hot anions from pairing. So fast a quench leaves more disorder than a real glass has, and the composition may really crystallise or unmix. VASP then calculated the cells in r²SCAN+rVV10 at one k-point, without spin. A learned potential proposes how the ions follow a strain or a field, and directions in which it slides are pinned. That can leave one cell's modulus a fifth too high. The moduli are Voigt's averages, an upper bound. Neighbours are counted within 1.32 times the cation's usual distance to its three nearest anions, and their means are over the cations. The mean bond length averages each kind of bond's median. The formation energy is from the elements' crystals and molecules, with no correction. The electrons' responses are plain r²SCAN's. The spectrum is of independent electrons on a finer mesh, with the empty bands raised by HSE06's shift. Tauc's line is fitted where α is 30,000 to 200,000 per cm, and no gap is given where it ends well below the cells' lowest transitions. The index is at 633 nm, from ε∞ in a finite field, with that spectrum's dispersion.", "check_against_measurements": {"summary": "Against measurements on dense films and bulk glasses of oxides and oxynitrides, this method's mean error, and its root-mean-square error in a change, were: density 1% low and 5% (45 cases); Young's modulus 18% low and 21% (29 cases); index 1% high and 3% (34 cases); dielectric constant κ 3% low and 37% (76 cases); Tauc gap 13% low and 23% (31 cases, and 1 with no value). Over amorphous materials of all sorts, they were 1% high and 2% for 50 bond lengths, and 1% high and 13% for 53 coordination numbers. No formation energy or thermal conductivity was compared.", "properties": {"density": {"bar": "met", "least_change_taken_as_resolved": "12%"}, "Young's modulus": {"bar": "missed, with an error in a change of 21% (23% among films), against a bar of 11% and 64% for predicting no change", "least_change_taken_as_resolved": "26%"}, "refractive index": {"bar": "missed, with an error in a change of 4.1% among films, against a bar of 3.5% and 19% for predicting no change", "least_change_taken_as_resolved": "7%"}, "dielectric constant κ": {"bar": "missed, with an error in a change of 37% (45% among films), against a bar of 15% and 90% for predicting no change", "least_change_taken_as_resolved": "45%"}, "Tauc gap": {"bar": "missed, with an error in a change of 23%, against a bar of 9% and 39% for predicting no change", "least_change_taken_as_resolved": "26%"}, "mean bond length": {"bar": "missed, with an error in a change of 2.7% among films, against a bar of 2% and 22% for predicting no change", "least_change_taken_as_resolved": "4%"}, "mean coordination number": {"bar": "missed, with an error in a change of 13% (15% among films), against a bar of 10% and 69% for predicting no change", "least_change_taken_as_resolved": "17%"}}}, "density_g_per_cm3": {"mean": 2.301, "standard_error": 0.053, "cells": 6}, "youngs_modulus_gpa": {"mean": 62.653, "standard_error": 4.129, "cells": 6}, "refractive_index": {"mean": 1.481, "standard_error": 0.015, "cells": 4}, "static_dielectric_constant": {"mean": 4.049, "standard_error": 0.158, "cells": 4}, "tauc_gap_ev": {"mean": 7.91, "standard_error": 0.03, "cells": 4}, "mean_coordination": {"mean": 4.026, "standard_error": 0.013, "cells": 6}, "mean_bond_length_angstrom": {"mean": 1.61, "standard_error": 0.001, "cells": 6}, "formation_energy_ev_per_atom": {"mean": -2.814, "standard_error": 0.01, "cells": 6}, "neighbours": {"O": {"P": {"number": 0.358, "median_distance_angstrom": 1.558}, "Si": {"number": 1.565, "median_distance_angstrom": 1.622}}, "P": {"O": {"number": 4.0, "median_distance_angstrom": 1.558}}, "Si": {"O": {"number": 4.032, "median_distance_angstrom": 1.622}}}, "spectrum": {"note": "Near and below the gap it includes the defect states that so fast a quench leaves.", "photon_energy_ev": [6.9, 7.4, 7.9, 8.4, 8.9, 9.4, 9.9, 10.4, 10.9], "epsilon_2": [0.008, 0.023, 0.049, 0.087, 0.2, 0.417, 0.772, 1.113, 1.518]}, "notes_on_the_results": {"remarks": ["HSE06's highest filled and lowest empty levels at Γ, which may be a defect's, lie 6.41, 5.73, 6.42, 6.40 eV apart in the cells. It puts the six levels on each side of the gap 1.14 eV further apart, on average, than r²SCAN does.", "Tauc's line is fitted to the cells' mean r²SCAN spectrum of independent electrons, raised by that much, where α is 30,000 to 200,000 cm⁻¹. α first reaches 10,000 cm⁻¹ at 7.85 eV and 100,000 cm⁻¹ at 9.35 eV.", "The cells' own indices are 1.466, 1.448, 1.519, 1.491, and those cells' mean density is 2.316 g/cm³."]}, "run_times": ["melt and quench on the learned potential PET-MAD-S 1.6, 6 runs (99 atoms): 4,396 to 11,660 s each on 4 vCPUs (AMD EPYC, Intel Xeon).", "r²SCAN+rVV10 relaxation in VASP, 6 runs (99 atoms): 253 to 893 s each on 16 vCPUs (AMD EPYC, Intel Xeon).", "r²SCAN response to a field in VASP, 4 runs (99 atoms): 623 to 1,872 s each on 16 vCPUs (AMD EPYC, Intel Xeon).", "r²SCAN response to a field in VASP (again, by damped steps, as the Born charges had missed their sum rule), 4 runs (99 atoms): 1,149 to 2,749 s each on 16 vCPUs (AMD EPYC, Intel Xeon).", "r²SCAN+rVV10 force constants in VASP, 4 runs (99 atoms): 405 to 926 s each on 16 vCPUs (AMD EPYC, Intel Xeon).", "r²SCAN+rVV10 elastic constants in VASP, 6 runs (99 atoms): 726 to 920 s each on 16 vCPUs (AMD EPYC, Intel Xeon).", "HSE06 levels in VASP, 4 runs (99 atoms): 120 to 220 s each on 16 vCPUs (AMD EPYC, Intel Xeon).", "r²SCAN optical spectrum in VASP, 4 runs (99 atoms): 397 to 536 s each on 16 vCPUs (AMD EPYC, Intel Xeon)."]}